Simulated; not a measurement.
{"formula": "ScFe6Sn6", "space_group": "P6/mmm", "property": "orbital make-up of the electronic states", "method": {"name": "r²SCAN, with Löwdin's projections of the states", "program": "our DFT code", "known_error": "In our tests on 61 crystals, our DFT code and VASP agreed within 0.05 eV on a centre and 1 point on a share nine times in ten, but another choice of orbitals often changes a share by 10 to 60% of itself, and typically moves a centre by 0.1 eV, or by 0.3 for an early metal's d and 0.7 for a metal's p."}, "notes": ["Our DFT code projects the states on free atoms' orbitals, made orthogonal by Löwdin's method, and our own script averages over energy, so counts and shares are approximate.", "A shell's centre is the mean energy of the middle 80% of its filled states, over all its element's atoms, and its marks are the means around their 10% and 90% points. Its count includes its share of the bonds, so a formally empty shell has one too.", "Energies are from the Fermi level, and states are counted down to −12 eV, or −17 for Sc 3d, Sn 5s and Sn 5p. A shell may have gaps between its marks, so its centre is a mean and needn't be a level. Weight in a distant band can pull a mark far out, and the centre too.", "Densities of states are of both spins, and are converged to about 5%, except beside narrow peaks and in dips. Those at the Fermi level are averaged over about 0.1 eV, so beside a steep edge they take in its tail.", "The rest of the states lies in shells that aren't named, such as most elements' outer s, or in no orbital, as between the atoms. Most metals' empty p shells aren't projected on, so their neighbours' counts and shares take in part of that weight.", "The d shell of Sc is wide enough to take in part of the neighbours' states, so its weight in the filled states and at the Fermi level can be too high.", "These states are calculated without spin–orbit coupling, which would split Sn 5p.", "The remaining notes are on the crystal's structure and ground state.", "r²SCAN puts the magnetic metals Cr, Fe and Co too low in energy beside many of their compounds, so one that has been made can seem unstable, most of all where that element is among its competing phases. r²SCAN puts grey tin, the reference for Sn, about 0.1 eV per atom too far below white tin, the metal (against the real difference in Mehl et al., arXiv:2010.07168). So a metal's formation energy can be about 0.1 eV too high for each Sn atom, as our fit to measured intermetallics also finds, with a wide scatter. That changes its energy above the hull only where elemental Sn is a competing phase.", "r²SCAN can give a metal moments that are too large, or that the real one lacks, and can choose the wrong order."], "structure": {"cell": {"a": 5.367, "c": 8.911}, "sites": [["Sc", "1a", 0, 0, 0], ["Fe", "6i", 0.5, 0, 0.2467], ["Sn", "2c", "1/3", "2/3", 0], ["Sn", "2d", "1/3", "2/3", 0.5], ["Sn", "2e", 0, 0, 0.331]], "relaxed_in": "r²SCAN", "starting_structure": "a calculated one from the Materials Project"}, "values": {"filled_shells": {"Sc 3d": {"electrons_per_atom": 2.1, "centre_eV": -2.03, "lower_mark_eV": -6.4, "upper_mark_eV": -0.3}, "Fe 3d": {"electrons_per_atom": 6.8, "centre_eV": -2.91, "lower_mark_eV": -4.7, "upper_mark_eV": -1.0}, "Sn 5s": {"electrons_per_atom": 1.5, "centre_eV": -8.11, "lower_mark_eV": -10.9, "upper_mark_eV": -3.4}, "Sn 5p": {"electrons_per_atom": 3.0, "centre_eV": -3.88, "lower_mark_eV": -8.0, "upper_mark_eV": -1.2}}, "states_at_the_fermi_level_per_eV_per_atom": 0.45, "mean_states_per_eV_per_atom_in_ranges_from_the_fermi_level": {"−1.5 to 0 eV": 0.63, "−0.3 to 0 eV": 0.3, "0 to 0.3 eV": 0.45, "0 to 1.5 eV": 0.87}, "shares_at_the_fermi_level_percent": {"Fe 3d": 53, "Sc 3d": 20, "Sn 5p": 17, "Sn 5s": 4, "the rest": 5}, "states_at_the_fermi_level_per_eV_per_atom_of_its_element": {"Sc 3d": 1.16, "Fe 3d": 0.52, "Sn 5s": 0.038, "Sn 5p": 0.17}}, "ground_state": {"method": "r²SCAN", "program": "our DFT code", "energy_above_hull_meV_per_atom": 51, "magnetic_order": "antiferromagnetic"}, "notes_on_the_results": {"notes": ["Within 1.5 eV of the Fermi level the density of states, per eV and atom and averaged over about 0.1 eV, is highest (1.50) at +1.20 eV. Within 1.5 eV of the Fermi level it is lowest (0.25) at −0.20 eV."]}, "run_times": {"this_property": ["Our DFT code, r²SCAN single point with density of states (13 atoms, 256 k-points, 1,568-point k-mesh for the density of states, spin-polarised): 67 s on 16 vCPUs (AMD EPYC)."]}}